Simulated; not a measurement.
{"formula": "NpNi2", "space_group": "Fd-3m", "property": "Mössbauer parameters", "of": {"nucleus": "237Np"}, "method": {"name": "r²SCAN", "program": "dft", "known_error": "In our tests its isomer shifts missed 6 measured ones by 6 mm/s on average, of a range of 92."}, "notes": ["The parameters are for atoms at rest. They are calculated with harder PAW data than usual. Velocities are for the γ ray of 59.54 keV. The coupling is eQVzz, for the ground level's tabulated quadrupole moment Q of +3886 mb (Stone, IAEA, INDC(NDS)-0833, 2021).", "The isomer shift is against NpAl₂, from the density at the nucleus by a straight line that is fitted to the measured shifts of 6 sites. So few sites, of which only one is in a metal, make the known error itself unsure. The one of Np(VI) was missed by 16 mm/s when it was left out of the fit. We haven't compared this nucleus's calculated couplings with measured ones.", "Spin–orbit coupling is left out, which can move the gradients at and beside Np. In our tests it moved some heavy elements' by next to nothing, and Bi's in Bi₂Se₃ by over half.", "The gradients are those of the magnetic state, whose order, uneven filling of the orbitals or slight distortion can give a site a gradient or an asymmetry that the structure's symmetry forbids.", "The remaining notes are on the crystal's structure and ground state.", "A partly filled 5f shell has several states in r²SCAN, and a calculation can end in one that is up to 0.1 eV per atom above the lowest, with another gap and another ranking of the magnetic orders. In our tests, r²SCAN's volumes for metals with moments on uranium, plutonium or americium ran from 6% too small to 15% too large.", "The ground state's moments on neptunium are the spins alone, without the orbital moments that spin–orbit coupling brings. The real moments on neptunium, and their order, may be quite different, and in many such metals they vanish.", "DFT can miss strong correlation in the 5f bands of neptunium, so the real states at the Fermi level may be quite different.", "r²SCAN can give a metal moments that are too large, or that the real one lacks, and can choose the wrong order."], "caution": "The crystal's structure or ground state is in some doubt; see the notes after the results.", "values": {"sites": {"Np": {"isomer_shift_mm_per_s": -19, "quadrupole_coupling_mm_per_s": null}}}, "structure": {"origin_choice": 2, "cell": {"a": 7.096}, "sites": [["Np", "8a", 0.125, 0.125, 0.125], ["Ni", "16d", 0.5, 0.5, 0.5]], "relaxed_in": "r²SCAN", "starting_structure": "a measured one from the Crystallography Open Database"}, "ground_state": {"method": "r²SCAN", "program": "dft", "energy_above_hull_meV_per_atom": 0, "magnetic_order": "antiferromagnetic"}, "notes_on_the_results": {"notes": ["At Np the calculation gives a quadrupole coupling eQVzz of −6.51 mm/s, from Vzz = −3.33 along ⟨100⟩ and η = 0.78, with Vzz in 10²¹ V/m².", "No quadrupole coupling is given as a value, since the f shell may be partly filled, and this calculation can't be relied on for which of its orbitals are filled.", "No hyperfine field is given, since at Np it usually comes mostly from the 5f electrons' orbital moment, which needs spin–orbit coupling.", "The structure's symmetry would allow no gradient at Np, but the magnetic order, or a distortion too slight to be shown, breaks that symmetry.", "The remaining notes are on the crystal's structure and ground state.", "In its magnetic order, a distortion strains the crystal by up to 1.2% and shifts atoms by up to 0.02 Å, which is averaged out in the structure that is given."]}, "run_times": {"this_property": ["r²SCAN single point with electric field gradients, 2 runs (12 atoms, spin-polarised, 800 eV cutoff): 77 s (490 k-points) and 2.7 min (972 k-points) on 16 vCPUs (AMD EPYC)."]}}